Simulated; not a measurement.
{"material": "amorphous SiO₂/largely crystalline HfO₂ with an oxide layer of 50% Ba and 50% Po", "family": "dipole layers between amorphous silica and largely crystalline hafnia", "design": {"dopant": "Ba", "codopant": "Po", "share": 50}, "added_cations_1e14_per_cm2": {"Ba": 3.63, "Po": 3.63}, "method": "Learned potentials made this structure. NEP89 quenched the two films, and PET-MAD relaxed them, and then, with every mass set to 25 u, melted the middle of the stack at 5000 K, held it at 3200 K for 4.5 ps, cooled it to 1400 K in 9 ps and then to 100 K, and relaxed it. r²SCAN in our DFT code at 500 eV (PAW, Γ point, dipole correction) then relaxed it for up to 12 steps, towards 0.12 eV/Å. Atoms tagged 0 stayed where the potentials put them, and those tagged 2 moved as one body. The undoped stacks' and crystalline oxides' values were calculated beforehand in our DFT code, with the same PAW files. A threshold shift is the vacuum step of a blank, which is the same stack with a layer of HfO₂, less this stack's.", "check_against_measurements": {"summary": "This method missed its check against measured shifts twice. At first, against the stack with no layer, only three of La, Al, Y, Mg and Sc had the right sign, where four were asked. The blank was brought in after that, and Ti, Ta, Sr and three lanthanides were tried, the last with Y standing in for them in the melt. Differences between layers were then 0.32 V off (root mean square), where 0.25 was allowed and predicting no change gives 0.44. Against the blank, ten of the 11 shifts were too negative, and two of the three measured as positive weren't reproduced. The most negative shift was about twice the largest reported for it, and for the four new elements with negative measured shifts, differences were no better than predicting none. So the check supports a large change's direction, and not its size. Most measured doses are unknown, and two values are inferred from abstracts. The other elements, and the gap, thickness and energy, are unchecked.", "properties": {"threshold shift": {"bar": "missed, with differences between layers 0.32 V off, where 0.25 was allowed and predicting no change gives 0.44, and two of three measured positive shifts not reproduced", "least_change_taken_as_resolved": "0.75 V"}}}, "limits": "There is no silicon channel, gate metal or fixed charge, and the layer was put at the interface by hand. The potentials have no explicit long-range electrostatics. PET-MAD's energies favour large dipoles more than r²SCAN's do, so it probably exaggerates differences between layers. The slab's free faces can set its gap. The melt's height is fixed by an assumed volume for each oxide, which the added thickness mostly repeats.", "zero_of_the_shifts": "The blank only adds HfO₂ to HfO₂, which should shift nothing, yet its vacuum step lies 0.26 ± 0.05 V from that of the stack with no layer, for an unknown cause. So the zero of these shifts is unsure by about that much, and those from the blank were mostly more negative than the measured ones.", "cells": 127, "threshold_shift_V": {"mean": -1.152, "standard_error": 0.073}, "added_thickness_angstrom": {"mean": 3.16, "standard_error": 0.026}, "slab_gap_r2SCAN_plus_HSE06_opening_eV": {"mean": 3.729, "standard_error": 0.066}, "energy_per_cation_from_crystalline_oxide_eV": {"mean": -0.923, "standard_error": 0.032}, "single_cells_shifts_V": [-0.61, -2.56, -1.06, -1.4, -2.24, -0.87, -1.28, -1.51, -0.08, -1.63, -0.11, -1.66, -1.64, -1.05, -1.75, -2.01, -0.31, -2.21, 0.24, -0.58, -2.05, -0.97, -2.16, -2.72, -2.11, -0.28, -1.75, -3.01, -2.06, -1.5, -0.39, -0.4, -1.95, -1.25, -0.3, -1.05, -2.25, -0.58, 0.13, -1.47, -0.61, 0.19, -1.82, -1.53, -1.45, -0.18, -0.31, 0.12, -0.71, -0.91, -0.5, -0.8, -0.93, -0.87, -0.94, -0.68, -3.36, -0.29, -1.56, -1.96, -0.51, -1.14, -1.69, -1.9, -0.96, -0.77, -0.93, -1.17, -1.64, -1.57, -1.62, 0.28, 1.1, -0.12, -1.79, -1.4, -1.54, -0.75, -0.82, -1.15, -0.77, 0.6, -1.03, -2.06, -1.94, -1.62, -1.57, -0.17, -2.65, -0.97, -1.38, -1.32, 0.57, -0.31, -0.84, -0.36, -1.13, -0.85, -2.18, -0.6, -2.37, -0.61, -0.43, -2.31, -0.04, -0.65, -1.95, -2.33, -1.95, -2.33, -1.48, -1.11, -0.23, -1.6, -0.93, -2.22, -1.34, 0.14, -1.11, -0.57, -0.32, -0.29, -1.18, -1.72, -2.07, -1.34, -1.76], "report": "Means over 127 cells, each ± its standard error. Learned potentials melted, quenched and relaxed them, and r²SCAN relaxed their middles further.\nLeft out: 1 because an atom of the melt reached an outer face.\nThreshold shift from the blank: −1.15 ± 0.07 V. Single cells scatter by 0.82 V, with quartiles of −1.73, −1.13 and −0.58 V.\nThat is a dipole of −0.42 ± 0.03 D for each added cation, counted positive where the hafnia's side is positive.\nFrom the stack with no layer, the shift would be −0.89 ± 0.08 V. The check against measurements didn't settle which zero is better.\nFormal ionic charges on the same atoms, with no electronic screening, would give −6.68 ± 0.44 V from the blank.\nIn 4 of the cells, HSE06 at fixed atoms moves the shift by −0.07 ± 0.02 V. That isn't included.\nNo measured shift was compared for Ba.\nNo measured shift was compared for Po.\nBa: effective coordination number 5.8, with Ba–O bonds of 2.72 Å. Of its oxygens, 47% also bind Si and 52% Hf. Its depths have a standard deviation of 2.3 Å.\nPo: effective coordination number 3.7, with Po–O bonds of 2.09 Å. Of its oxygens, 40% also bind Si and 46% Hf. Its depths have a standard deviation of 2.1 Å.\nAgainst the stack with no layer, Si–O–Si bridges change by −1.8 ± 0.2 a cell, and oxygens on just one Si by +3.8 ± 0.4. Against the blank, whose HfO₂ itself opens about two bridges, they change by +0.3 ± 0.2 and −0.2 ± 0.4.\nCells with an O–O bond: 3.\nThickness added to the stack with no layer: +3.16 ± 0.03 Å. The melt was held 3.11 Å taller, by an assumed 42.9 Å³ for each added cation with its oxygen, so this thickness mostly repeats an input.\nGap of the whole slab: 3.73 ± 0.07 eV, against 5.09 in the blank. It is r²SCAN's mean of 2.83 eV, plus the 0.90 eV that HSE06 adds in 4 of the cells.\nIn r²SCAN the highest filled state lies 92% on O, with 38% in the two unmelted outer layers. In r²SCAN the lowest empty state lies 47% on O, 45% on Po, with 2% in the two unmelted outer layers. A state's shares are as our DFT code divides it among the atoms, and another division would give other shares.\nEnergy to take in a cation from BaO (space group 225, relaxed in r²SCAN in VASP) and PoO₂ (space group 225, relaxed in r²SCAN in VASP): −0.92 ± 0.03 eV. It includes what the fast quench leaves in the glass.\nr²SCAN's root mean square force on the melted atoms was 0.43 eV/Å before it relaxed them. The largest force left in a cell has a median of 0.13 eV/Å, and is at most 3.97.", "run_times": ["melt and quench of 2 cells with the learned potential PET-MAD, 64 runs (164 atoms): 2,503 to 6,316 s each on 4 vCPUs (AMD EPYC, Intel Xeon).", "r²SCAN relaxation in our DFT code, 127 runs (164 atoms): 469 to 2,619 s each on 16 vCPUs (AMD EPYC, Intel Xeon).", "HSE06 single point in our DFT code, 4 runs (164 atoms): 750 to 1,124 s each on 16 vCPUs (AMD EPYC, Intel Xeon)."]}